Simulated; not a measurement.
{"title": "A matched pair for the selective deposition of Co: CoCp₂, with aniline as the inhibitor, on Co(0001) and on SiO₂", "precursor": "CoCp₂ [bis(cyclopentadienyl)cobalt]", "inhibitor": "aniline", "co-reactant": "H₂ [hydrogen]", "series": ["Selective deposition: each precursor, after aniline, on two surfaces. The first is bare Co(0001), and the second is amorphous SiO₂ with 4.1 OH per nm²", "Selective deposition: CoCp₂ [bis(cyclopentadienyl)cobalt], after each inhibitor, on two surfaces. The first is bare Co(0001), and the second is amorphous SiO₂ with 4.1 OH per nm²"], "method": "Plane-wave PAW DFT, on periodic slabs. Learned potentials quenched any glass and proposed the poses and paths, and r²SCAN+rVV10 refined the lowest, so it gives the structures, bond lengths and charges. The other functionals' energies are single points on those structures, with hybrids only where the slab has a gap. A lower pose or path may exist, and only a few sorts of first reaction were searched. On a layer those were up to three sorts at what is left of the surface, and one attack on the inhibitor.", "known_errors": "Such calculations failed our test of whether they predict a measured selectivity. A kinetic rule, which we fixed beforehand, turned their energies into a call of growth on one surface, on the other, or with no selectivity. It was right for 22 of 50 published cases (44%), where always saying “no selectivity” is right for 25. Of the 25 selective cases it got 6 and had 3 backwards, and it called 9 of the other 25 selective. Where all the functionals agreed it was right for 19 of 38. On 24 further cases it got 11, as does that same guess. This tests the slabs, the energies and that rule together, and says nothing of any one energy's accuracy. The simpler comparisons of rates that are given here weren't tested themselves, and neither they nor the methods' agreement should be read as a forecast of whether or where a film grows. Each surface is one small, ideal patch, which is taken to stay as it is. A rate is that of the most reactive site that was found, however scarce, so a face with few such sites can seem as reactive as one with many. Steps, grain boundaries, dirt, later reactions, the precursor's decomposition in the gas and the growth of nuclei are left out, so a ratio of first steps' rates isn't a film's selectivity. This method's transition states missed our check against measurements: r²SCAN+rVV10 put 18 of 19, mostly of small molecules on silicon and metals, lower against the gas than experiments do, and was off by 0.38 eV on average (76% of their mean size, or 3.7 decades in a rate at 250 °C), and rev-vdW-DF2 by 0.30 eV (59%). A second check judged r²SCAN+rVV10's mean errors by pass marks that we fixed beforehand. Its measurements are mostly of small molecules, and its desorptions mostly of weakly bound ones, near 200 K. The 55 free-energy barriers to desorption from metals were 22% off, mostly too high, which passes, but is no better than guessing one value for all (rev-vdW-DF2 was 30% off, mostly too low, and misses). Without Au and Ag r²SCAN+rVV10's error is 32%, which would miss. The 31 on bare oxides and graphite were 18% off, which passes (rev-vdW-DF2 was 29% off, and misses). The 20 prefactors of desorption were 1.5 decades off, mostly too high, which only just passes, but is no better than guessing one value for all. The 16 free-energy barriers to a first reaction on metals were 26% off, mostly too low, which misses (rev-vdW-DF2 was 26% off, mostly too low, and misses). The 14 free-energy barriers to a layer's decomposition on metals were 51% off, mostly too high, which misses, and is no better than guessing one value for all (rev-vdW-DF2 was 50% off, and misses). The worst was four times too high, in a perfect layer that left its fragments no free site, and 3 more layers gave no value. The 10 chances that a precursor reacts at a collision were 4.2 decades off, too high in 8, which misses, and is no better than guessing one value for all (rev-vdW-DF2 was 4.0 decades off, too high in 8, and misses). About half of those references are our estimates from the dose that saturates a face, whereas the calculation is for its best site. The 12 chances that H₂ or CH₄ reacts at a collision with a metal were 1.6 decades off, too high in 12, which passes (rev-vdW-DF2 was 1.0 decades off, too high in 10, and passes). The 43 full layers' densities were 27% off, which misses. On metals the outcome was right for 42 of 43 molecules that react on heating, and 18 of 27 that leave whole, which misses. Another 5 of its slowest cases hadn't ended. No rate was checked for a precursor of Mo, Ru or Hf, on a native oxide, or for any precursor on a layer. The SiO₂ slab isn't in its lowest form. The values here count from the slab as it was prepared, unless they say otherwise.", "definitions": "Energies are electronic ones, in eV, with no zero-point term. A binding energy, a top and a reaction energy count from the surface and the molecule apart, and are negative where they lie lower. A reaction's top is its highest saddle, or what stands in for one, and its products may lie higher still. Its barrier is that top above the whole molecule's bound state, as it's given. No barrier was searched between that state and the gas or a path's start, so the desorption barrier is taken as the binding's size. A reaction's values are those of the site where its path was followed, and its product may lie lower at another. A table of the fastest reaction's rates takes each method's own fastest at each temperature. But on a layer each reaction's way in from the gas was followed too, and gives the top where it's the harder step. A layer's loss counts from the intact layer, with any co-reactant apart. It's that of one of the better-held molecules, so a weaker one may go sooner, and the last ones later. A method that has no value for it is given r²SCAN+rVV10's in the fates. Those and the uptakes are a freshly dosed layer's, before any co-reactant. A star marks what is bound to the surface, and ·H a molecule or ligand that has taken up a hydrogen.", "rates": {"about": "Rates are by transition-state theory, from each named method's energies on r²SCAN+rVV10's structures, with a value for each temperature. The spread is the range of the methods' logarithms. rev-vdW-DF2 and optB88-vdW are close kin, so their agreement shows little. Gases are ideal, with their translation, rigid rotation, symmetry number and spin. Calculated vibrations are r²SCAN+rVV10's harmonic ones, of the whole molecule and of the surface's light atoms that it engages. A small imaginary one counts as real, and any under 50 cm⁻¹ is raised to that. Estimated vibrations come from a rule of ours, which turns a gas's rigid motions into soft vibrations and is fitted to calculated ones, so their prefactors are only typical ones. On 919 calculated states, most of them outside that fit, it misses the free energy's thermal part by 12% on average (about 13-fold in a rate at 280 °C), and by far more with bulky ligands, so it's shifted to match a like calculated state where there is one. For a bulky precursor that is bonded or reacting on an insulator's layer, that shift instead comes from fits of ours to how tightly its structure is held, made on about 4,000 calculated states. With each face left out in turn, they miss those states' thermal part by 5% on average (about threefold in a rate at 250 °C). They're less sure in the most crowded states, and at a top that is no saddle. On a conductor's layer the same fits are used, and are less sure, since they were made on insulators. They're corrected there by half of their mean miss on the clean face, for that precursor or else for others. Every site is taken to cover 0.2 nm², to match the calculated one, to ignore its neighbours and to trap each molecule that strikes it while it's empty. Desorption follows from that by detailed balance. “At once” marks a constant over kT/h, about 10¹³ s⁻¹, where this theory fails and no spread is given. A reaction's rate is how fast an unreacted site is converted for good, if that were its only reaction. A product can fall back until its by-product leaves, or until a further step uses it up, which is assumed to take a second. Only the time that a site spends unreacted is counted, so a rate can exceed that step's. A layer's group that leaves as a molecule counts as lost only once it's in the gas. An H atom that splits off an arriving molecule on a metal is assumed not to return. The rate includes the wait for a molecule, so it can't exceed the collisions, and methods that all reach that limit may still differ on the barrier. Tunnelling, other conformers and a weakly bound molecule's free gliding are left out, so the spread isn't the whole error. These are single steps on an ideal face, and not rates of growth.", "celsius": [150, 250, 350], "pressures_Pa": {"precursor": 10, "inhibitor": 100, "co-reactant": 100}}, "surfaces": {"Co(0001)": {"is": "bare Co(0001)", "work_function_eV": {"r²SCAN+rVV10": 5.11}}, "SiO₂": {"is": "amorphous SiO₂ with 4.1 OH per nm²", "note": "This is one patch of 1.5 nm² of one glass, whose sites differ from each other and from other patches'. It has strained small rings, and hollows about 5 Å deep.", "slab's_band_edges_from_the_vacuum_eV": {"r²SCAN+rVV10": {"highest_filled": -8.15, "lowest_empty": -1.93}, "HSE06-D3(BJ)": {"highest_filled": -9.09, "lowest_empty": -1.75}}}}, "precursor_on_the_clean_surfaces": {"Co(0001)": {"cell": "0.84 nm², 64 atoms before the gas, 3×3 k-points and 510 eV", "doubts": ["Some of these results are doubtful; see the notes after them."], "whole_molecule": {"shortest_distances_Å": {"its Co to the face's Co": 2.2, "its C to the face's Co": 2.12}, "its_most_stretched_bond": "Co–C, by 62%", "bader_charge_of_the_bound_molecule_e": -0.74, "binding_energy_eV": {"r²SCAN+rVV10": -1.87, "rev-vdW-DF2": -1.42, "optB88-vdW": -1.39, "spread": "0.48 eV (26%)"}, "vibrations": "calculated", "desorption": {"log10_prefactor_per_second_at_250_C": 18.2, "log10_rate_constant_per_second": {"r²SCAN+rVV10": [-4.5, -0.1, 2.8], "rev-vdW-DF2": [0.9, 4.2, 6.4], "optB88-vdW": [1.3, 4.5, 6.7], "spread": [5.8, 4.6, 3.9]}}}, "fastest_reaction_by_r²SCAN+rVV10_at_250_C": {"equation": "CoCp₂ → Co(C₅H₅)* + C₅H₅*", "doubts": ["Some of these results are doubtful; see the notes after them."], "sort": "scission of its Co–C₅H₅ bond", "lengths_at_its_top_Å": {"Co–C, parting": 2.1}, "bader_charge_of_the_gas's_atoms_at_its_end_e": -0.61, "barrier_eV": {"r²SCAN+rVV10": 0.69, "rev-vdW-DF2": 0.56, "optB88-vdW": 0.55, "spread": "0.14 eV (20%)"}, "vibrations": "calculated and estimated", "log10_prefactor_per_second_at_250_C": 13.0, "notes_on_the_results": {"doubts": ["A constrained structure stands in for its transition state, so its rate is rough.", "On its path the molecule comes near its periodic image, so the values include that contact."]}}, "other_reactions": [{"equation": "CoCp₂ → C₁₀H₉Co* + H*, by C–H scission"}], "notes_on_the_results": {"doubts": ["The bound molecule comes within 2.1 Å of its periodic image, so its energy includes that contact.", "The bound molecule has a bond far longer than in the gas (Co–C, by 62%), so it's only loosely called whole. Its binding, and the barriers that count from it, are those of a molecule that has already opened or partly come apart."]}}}, "inhibitor_on_the_clean_surfaces": {"Co(0001)": {"cell": "0.84 nm², 64 atoms before the gas, 3×3 k-points and 510 eV", "whole_molecule": {"shortest_distances_Å": {"its C to the face's Co": 2.02, "its N to the face's Co": 2.14}, "its_most_stretched_bond": "C–C, by 4%", "bader_charge_of_the_bound_molecule_e": -0.48, "binding_energy_eV": {"r²SCAN+rVV10": -2.09, "rev-vdW-DF2": -1.81, "optB88-vdW": -1.62, "spread": "0.47 eV (22%)"}, "vibrations": "calculated", "desorption": {"log10_prefactor_per_second_at_250_C": 18.7, "log10_rate_constant_per_second": {"r²SCAN+rVV10": [-6.0, -1.2, 2.0], "rev-vdW-DF2": [-2.6, 1.5, 4.3], "optB88-vdW": [-0.4, 3.3, 5.8], "spread": [5.6, 4.5, 3.8]}}}, "fastest_reaction_by_r²SCAN+rVV10_at_250_C": {"equation": "aniline → NHPh* + H*, by N–H scission", "doubts": ["Some of these results are doubtful; see the notes after them."], "sort": "scission of its N–H bond", "lengths_at_its_top_Å": {"N–H, parting": 1.51}, "bader_charge_of_the_gas's_atoms_at_its_end_e": -1.28, "barrier_eV": {"r²SCAN+rVV10": 0.9, "rev-vdW-DF2": 0.83, "optB88-vdW": 0.85, "spread": "0.07 eV (8%)"}, "reaction_energy_eV": {"r²SCAN+rVV10": -2.14, "rev-vdW-DF2": -1.84, "optB88-vdW": -1.65, "spread": "0.49 eV (23%)"}, "vibrations": "calculated", "log10_prefactor_per_second_at_250_C": 13.1, "notes_on_the_results": {"doubts": ["By r²SCAN+rVV10 at 250 °C its H could return within a second, so its rate holds only if that H is carried off.", "Its reaction energy is that of a lower form of the product, to which no way was calculated."]}}, "log10_rate_of_the_fastest_reaction_per_site_per_second": {"r²SCAN+rVV10": [4.5, 5.3, 5.3], "rev-vdW-DF2": [5.1, 5.4, 5.3], "optB88-vdW": [5.0, 5.4, 5.3], "spread": [0.6, 0.1, 0.0]}, "other_reactions": [{"equation": "aniline → C₆H₆N* + H*, by C–H scission", "r²SCAN+rVV10": {"reaction_energy_eV": -1.42}}]}, "SiO₂": {"cell": "1.45 nm², 101 atoms before the gas, 1×1 k-points and 540 eV", "whole_molecule": {"shortest_distances_Å": {"its N to the face's H": 1.73}, "bader_charge_of_the_bound_molecule_e": 0.11, "binding_energy_eV": {"r²SCAN+rVV10": -1.13, "rev-vdW-DF2": -1.03, "optB88-vdW": -1.3, "HSE06-D3(BJ)": -1.16, "ωB97M-V": -1.17, "spread": "0.27 eV (24%)"}, "vibrations": "calculated", "desorption": {"log10_prefactor_per_second_at_250_C": 17.4, "log10_rate_constant_per_second": {"r²SCAN+rVV10": [5.1, 7.5, 9.0], "rev-vdW-DF2": [6.3, 8.5, 9.9], "optB88-vdW": [3.1, 5.8, 7.7], "HSE06-D3(BJ)": [4.7, 7.2, 8.8], "ωB97M-V": [4.7, 7.1, 8.7], "spread": [3.2, 2.7, 2.2]}}}, "fastest_reaction_by_r²SCAN+rVV10_at_250_C": {"equation": "OH* + aniline → NHPh* + H₂O", "doubts": ["Some of these results are doubtful; see the notes after them."], "sort": "condensation of its N–H with the face's O–H group", "lengths_at_its_top_Å": {"N–H, parting": 1.34, "O–H, parting": 1.34, "Si–N, forming": 1.85, "H–O, forming": 1.18}, "barrier_eV": {"r²SCAN+rVV10": 1.66, "rev-vdW-DF2": 1.54, "optB88-vdW": 1.68, "HSE06-D3(BJ)": 1.67, "ωB97M-V": 1.8, "spread": "0.26 eV (16%)"}, "desorption_barrier_of_the_by_product_eV": {"r²SCAN+rVV10": 0.5, "rev-vdW-DF2": 0.38, "optB88-vdW": 0.46, "HSE06-D3(BJ)": 0.39, "ωB97M-V": 0.47, "spread": "0.12 eV (24%)"}, "vibrations": "calculated", "log10_prefactor_per_second_at_250_C": 11.8, "notes_on_the_results": {"doubts": ["An approximate top stands in for its transition state, so its rate is rough.", "Its top is a saddle that a separate search of ours found, and wasn't converged again here."]}}, "log10_rate_of_the_fastest_reaction_per_site_per_second": {"r²SCAN+rVV10": [-6.4, -4.9, -4.1], "rev-vdW-DF2": [-5.8, -4.7, -4.0], "optB88-vdW": [-6.5, -3.6, -3.0], "HSE06-D3(BJ)": [-6.5, -4.7, -4.0], "ωB97M-V": [-8.1, -5.9, -5.0], "spread": [2.3, 2.3, 2.0]}, "other_reactions": [{"equation": "aniline → NHPh* + H*, by N–H scission, opening one of the face's Si–O bonds", "r²SCAN+rVV10": {"reaction_energy_eV": -0.46}, "notes_on_the_results": {"doubts": ["At 250 °C its product mostly falls back."]}}]}}, "inhibitor_layers": {"Co(0001)": {"form": "a layer of C₆H₆N from aniline, held by N–Co and C–Co bonds (aniline → C₆H₆N* + ½ H₂)", "molecules_in_the_cell": 3, "molecules_per_nm2": 2.0, "height_Å": 2.6, "bonds_to_the_face": {"N–Co": {"for_each_molecule": 2.0, "mean_Å": 2.08}, "C–Co": {"for_each_molecule": 5.0, "mean_Å": 2.14}}, "share_of_the_face_hidden_from_above": 0.78, "widest_opening_from_above_Å": 2.1, "widest_opening_with_one_missing_Å": 7.0, "energy_of_adding_the_first_eV": {"r²SCAN+rVV10": -1.77, "rev-vdW-DF2": -1.46, "optB88-vdW": -1.27, "spread": "0.50 eV (28%)"}, "loss_by_H₂": {"equation": "C₆H₆N* + H₂ → aniline + H*", "doubts": ["Some of these results are doubtful; see the notes after them."], "top_eV": {"r²SCAN+rVV10": 0.36, "rev-vdW-DF2": 0.34, "optB88-vdW": 0.38, "spread": "0.04 eV (11%)"}, "reaction_energy_with_the_by_product_in_the_gas_eV": {"r²SCAN+rVV10": 0.44, "rev-vdW-DF2": 0.56, "optB88-vdW": 0.47, "spread": "0.12 eV (27%)"}, "vibrations": "calculated", "log10_rate_per_molecule_per_second": {"r²SCAN+rVV10": [-1.0, -0.2, 0.4], "rev-vdW-DF2": [-0.8, 0.0, 0.6], "optB88-vdW": [-1.4, -0.5, 0.2], "spread": [0.6, 0.5, 0.4]}, "notes_on_the_results": {"doubts": ["This is of H₂'s binding. No bound state of the whole molecule was found.", "The layer is crowded, in that its weakest molecule gains 0.4 eV less than a lone one in r²SCAN+rVV10. Any one molecule's loss can relieve that, so a fast loss may only thin the layer."]}}}, "SiO₂": {"form": "a layer of C₆H₆N from aniline, held by N–Si bonds, in place of some of the face's OH (aniline + OH* → C₆H₆N* + H₂O)", "molecules_in_the_cell": 5, "molecules_per_nm2": 3.4, "height_Å": 3.9, "bonds_to_the_face": {"N–Si": {"mean_Å": 1.7}}, "hydrogen_bonds": {"the face's O–H to its N": {"for_each_molecule": 0.2, "mean_Å": 1.78}, "its N–H to the face's O": {"for_each_molecule": 0.2, "mean_Å": 2.17}}, "share_of_the_face_hidden_from_above": 0.81, "widest_opening_from_above_Å": 3.2, "widest_opening_with_one_missing_Å": 4.3, "energy_of_adding_the_first_eV": {"r²SCAN+rVV10": 0.11, "rev-vdW-DF2": 0.12, "optB88-vdW": -0.07, "HSE06-D3(BJ)": -0.05, "ωB97M-V": 0.0, "spread": "0.19 eV (173%)"}, "notes_on_the_results": {"doubts": ["By r²SCAN+rVV10 this form wouldn't be taken up in 100 s at 100 Pa and then stay for a second, between 100 and 300 °C, so the layer may not form.", "At 200 °C, with the inhibitor at 100 Pa and what it gives off at 0.1 Pa, this layer's free energy is about 0.4 eV a cell above that of a layer of 1 molecule, by r²SCAN+rVV10 and a lone molecule's thermal terms. So it would fill only with more of the inhibitor, or less of that gas."]}}}, "precursor_on_a_full_layer": {"Co(0001)": {"cell": "1.47 nm², with 151 atoms in the slab and its layer, 2×2 k-points and a cutoff of 510 eV", "doubts": ["Some of these results are doubtful; see the notes after them."], "whole_molecule": {"shortest_distances_Å": {"its H to the face's Co": 2.74}, "height_of_its_Co_above_the_undisturbed_layer's_highest_heavy_atom_Å": 2.8, "bader_charge_of_the_bound_molecule_e": 0.06, "binding_energy_eV": {"r²SCAN+rVV10": -0.73, "rev-vdW-DF2": -0.93, "optB88-vdW": -1.15, "spread": "0.42 eV (58%)"}, "vibrations": "estimated", "desorption": {"log10_prefactor_per_second_at_250_C": 16.5, "log10_rate_constant_per_second": {"r²SCAN+rVV10": [9.1, 10.5, 11.5], "rev-vdW-DF2": [6.7, 8.6, 9.9], "optB88-vdW": [4.1, 6.5, 8.1], "spread": [5.0, 4.0, 3.4]}}}, "fastest_reaction_by_r²SCAN+rVV10_at_250_C": {"equation": "CoCp₂ → C₁₀H₉Co* + H*, by C–H scission", "doubts": ["Some of these results are doubtful; see the notes after them."], "sort": "scission of one of its C–H bonds", "lengths_at_its_top_Å": {"C–H, parting": 1.58}, "barrier_eV": {"r²SCAN+rVV10": 1.0, "rev-vdW-DF2": 0.94, "optB88-vdW": 1.05, "spread": "0.11 eV (11%)"}, "reaction_energy_eV": {"r²SCAN+rVV10": -1.1, "rev-vdW-DF2": -1.02, "optB88-vdW": -1.37, "spread": "0.35 eV (32%)"}, "vibrations": "estimated", "log10_prefactor_per_second_at_250_C": 10.4, "notes_on_the_results": {"doubts": ["Its saddle wasn't followed down to the reactants and the products.", "The search moved inhibitors by up to 2.6 Å across the face, and the energies include that. No barrier to those moves was calculated, so the layer may block more than this shows."]}}, "log10_rate_of_the_fastest_reaction_per_site_per_second": {"r²SCAN+rVV10": [-4.5, -4.1, -3.7], "rev-vdW-DF2": [-1.5, -1.6, -1.7], "optB88-vdW": [-0.5, -0.5, -0.8], "spread": [4.0, 3.6, 2.9]}, "other_reactions": [{"equation": "[C₆H₅N]H* + CoCp₂ → [C₆H₅N]Co(C₅H₅)* + CpH, where the inhibitor's group is in square brackets", "r²SCAN+rVV10": {"reaction_energy_with_the_by_product_in_the_gas_eV": -0.14}}], "notes_on_the_results": {"doubts": ["The search moved inhibitors by up to 2.1 Å across the face, and the energies include that. No barrier to those moves was calculated, so the layer may block more than this shows."]}}, "SiO₂": "It wasn't calculated, since this layer isn't shown to stay at any of these temperatures, by any of the methods."}, "precursor_on_a_layer_with_one_molecule_missing": {"Co(0001)": {"cell": "1.47 nm², with 138 atoms in the slab and its layer, 2×2 k-points and a cutoff of 510 eV", "whole_molecule": {"shortest_distances_Å": {"its H to the face's Co": 2.55}, "height_of_its_Co_above_the_undisturbed_layer's_highest_heavy_atom_Å": 2.3, "bader_charge_of_the_bound_molecule_e": 0.25, "binding_energy_eV": {"r²SCAN+rVV10": -1.02, "rev-vdW-DF2": -1.03, "optB88-vdW": -1.18, "spread": "0.16 eV (16%)"}, "vibrations": "estimated", "desorption": {"log10_prefactor_per_second_at_250_C": 16.5, "log10_rate_constant_per_second": {"r²SCAN+rVV10": [5.6, 7.7, 9.1], "rev-vdW-DF2": [5.5, 7.6, 9.0], "optB88-vdW": [3.7, 6.2, 7.8], "spread": [1.9, 1.5, 1.3]}}}, "fastest_reaction_by_r²SCAN+rVV10_at_250_C": {"equation": "CoCp₂ → C₁₀H₉Co* + H*, by C–H scission", "doubts": ["Some of these results are doubtful; see the notes after them."], "sort": "scission of one of its C–H bonds", "lengths_at_its_top_Å": {"C–H, parting": 1.46}, "barrier_eV": {"r²SCAN+rVV10": 0.37, "rev-vdW-DF2": 0.23, "optB88-vdW": 0.35, "spread": "0.14 eV (38%)"}, "reaction_energy_eV": {"r²SCAN+rVV10": -1.68, "rev-vdW-DF2": -1.57, "optB88-vdW": -1.6, "spread": "0.11 eV (7%)"}, "vibrations": "estimated", "log10_prefactor_per_second_at_250_C": 11.2, "notes_on_the_results": {"doubts": ["By r²SCAN+rVV10 at 250 °C its H could return within a second, so its rate holds only if that H is carried off.", "Its saddle wasn't followed down to the reactants and the products."]}}, "log10_rate_of_the_fastest_reaction_per_site_per_second": {"r²SCAN+rVV10": [4.3, 4.2, 4.0], "rev-vdW-DF2": [4.3, 4.2, 4.2], "optB88-vdW": [4.3, 4.2, 4.2], "spread": [0.0, 0.0, 0.2]}}, "SiO₂": "It wasn't calculated, since this layer isn't shown to stay at any of these temperatures, by any of the methods."}, "comparison": {"about": "These are calculated steps on ideal slabs, and no forecast of whether or where a film grows, even where the methods agree. A rule that we built on such steps called 22 of 50 published cases of selective deposition rightly (44%), where always saying “no selectivity” gets 25. What follows comes from the same states as the rates above. The precursor's uptake is how often an empty site gains it for at least a second. Where the bound molecule stays that long, every collision is assumed to count, less any that a calculated saddle before that state turns back. Otherwise it's the collisions times the chance of its likeliest reaction that leaves its central atom there. It has a range where a product can fall back or carry that atom off, or where the whole molecule, if it ignored its neighbours, would fill most sites but leaves within a second, as the further step that uses that state up takes a second or no time. Where r²SCAN+rVV10 has a by-product leave within that second, its calculated exit is the further step, and gives no range. By our own criterion the inhibitor stays where a lone molecule takes the layer's form within 100 s at 100 Pa, and then can't return to the gas within a second. A form that loses an H to a metal, or an acidic one to a bare metallic nitride's N or a metal's adsorbed O (whose hop to the metal is assumed), stays instead unless it's over 0.2 eV uphill in free energy, with that H adsorbed or gone as H₂ at 0.1 Pa, and always where we lack the H's energy. The layer is then taken to be complete, unless heat removes one of its molecules, or takes one over the top of a scission on a metal (other than a β hydrogen's), within a second, which may only thin it, and the precursor then has no rate. Nor has it where a form that wouldn't last crosses such a top, or loses one of two fragments other than H, sooner than it returns to the gas. Otherwise, where no form stays the surface is taken to be clean, though a few molecules may still break there, and where only another form does, whose layer wasn't calculated, the precursor has no rate. A layer is full by our own cut-off on what a further molecule gains, and a missing molecule's site is as it was before the inhibitor came. Further bonds, cross-links and reactions of a molecule's leftover ligands are left out, and only a few sorts of loss were searched. A form that has given off a by-product is assumed not to return, though on a hydroxylated oxide it might, by taking a neighbouring OH's proton.", "the_inhibitor's_fate": {"Co(0001)": {"note": "These leave out its decomposition, which has no calculated rate.", "r²SCAN+rVV10": ["stays unless it decomposes", "stays unless it decomposes", "stays unless it decomposes"], "rev-vdW-DF2": ["stays unless it decomposes", "stays unless it decomposes", "stays unless it decomposes"], "optB88-vdW": ["stays unless it decomposes", "stays unless it decomposes", "stays unless it decomposes"]}, "SiO₂": {"r²SCAN+rVV10": ["reacts too slowly to stay", "reacts too slowly to stay", "reacts too slowly to stay"], "rev-vdW-DF2": ["reacts too slowly to stay", "reacts too slowly to stay", "reacts too slowly to stay"], "optB88-vdW": ["reacts too slowly to stay", "reacts too slowly to stay", "reacts too slowly to stay"], "HSE06-D3(BJ)": ["reacts too slowly to stay", "reacts too slowly to stay", "reacts too slowly to stay"], "ωB97M-V": ["reacts too slowly to stay", "reacts too slowly to stay", "reacts too slowly to stay"]}}, "log10_of_the_precursor's_uptake_on_Co(0001)_over_that_on_SiO₂": {"without the inhibitor": {"r²SCAN+rVV10": [5.8, 5.3, 5.2], "rev-vdW-DF2": [11.5, 9.1, 7.5], "optB88-vdW": [7.1, 5.6, 4.6], "spread": [5.7, 3.8, 2.9]}}, "at_250_C": {"the inhibitor": "By r²SCAN+rVV10, on Co(0001) the inhibitor stays unless it decomposes, and on SiO₂ it reacts too slowly to stay. On Co(0001) H₂ removes a better-held molecule of the layer in about 10^0 s (C₆H₆N* + H₂ → aniline + H*, +0.4 eV), which may only thin it, as it's crowded. What that leaves can differ from the calculated gap. On Co(0001) no rate is given for the layer's loss by heat. On SiO₂ the inhibitor would react in about 10^4.9 s, so a longer dose or a slightly lower barrier would leave some of it. On SiO₂ the inhibitor's own barrier is rough, as its top is no saddle. The film's own surface is like Co(0001), so in this model further doses of the inhibitor would fare on the film as they do there.", "without the inhibitor": "By r²SCAN+rVV10, on Co(0001) the precursor binds by 1.9 eV and stays, and is assumed to be taken up at every collision, which is an upper limit, as any barrier on its way in is left out. On Co(0001) its bound state already has a bond far longer than in the gas, and so is partly reacted. On SiO₂ the precursor is taken up by reacting (O–H* + CoCp₂ → O–Co(C₅H₅)* + CpH), at about 10^-1 s⁻¹. Its calculated uptake is at least tenfold faster on Co(0001) by all 3 methods."}}, "run_times": {"about": "Measured hours of all the calculations that this pair draws on, most of which other records share. A card is a GPU.", "programs": ["dft", "dft", "PET-MAD-S 1.6.0", "PET-OMat-S 1.0.0", "simple-dftd3 1.7"], "r²SCAN+rVV10": {"core_hours": 2499.47}, "rev-vdW-DF2": {"core_hours": 124.73}, "optB88-vdW": {"core_hours": 129.52}, "HSE06-D3(BJ)": {"core_hours": 21.34, "card_hours": 0.09}, "ωB97M-V": {"core_hours": 6.77, "card_hours": 0.16}, "searches, and other runs": {"core_hours": 431.47, "card_hours": 0.21}}}